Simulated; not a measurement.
{"subject": "A step of wet etching: the Ga–N bond of [Ga(OH)₃–NH₂]⁻, attacked in water by HF₂⁻, with 3 further water molecules", "context": "The cluster is a free molecule that stands for one site of GaN in an alkali, with no lattice to hold it. A metal starts with at most four neighbours here, fewer than it has in many solids, and so may react far more easily than its film. Its levels include its uptake of water, which is taken to be fast, so they aren't like for like with a nonmetal's. It can take up only the case's own few waters, which it shares with any second metal, so it may still have too few. The etchant is met in buffered and dilute HF. Clusters and etchants are crossed systematically, so this needn't be a workable etch, and one step's rate isn't a film's etch rate.", "cluster_smiles": "[OH][Ga-:1]([OH])([OH])[NH2:2]", "etchant_smiles": "[F-:3].F", "numbered_atoms": "1 is the centre, 2 leaves it, and 3 or an atom like it attacks. Protons on N, O, S and halogens are free to move, so the names are of the starting forms.", "total_charge": -2, "method": {"search": "A learned potential (OrbMol-v2), with a correction for the solvent that we fitted to DFT, searched at random for the complexes, intermediates and saddles, with protons passing directly or by way of the other molecules. It kept only paths on which the named etchant breaks the named bond, though a water may bind the centre too, and which leave the cluster's other bonds whole. So an attack by another of the molecules, on another bond or on a capping group may be faster. Most of that search ran on a quicker network that we taught to copy the potential, which then refined the lowest. A second search tried more of the waters on each metal, and other ways of sharing them and their protons, at the minima and saddles of the likelier paths, and a third did so again at those that then seemed to decide the barrier. DFT converged those that seemed clearly lower, and ωB97M-V chose among them. B3LYP-D4 binds each of a metal's ligands about 10 kJ/mol more weakly than ωB97M-V. That, and its liking for H₃O⁺, were then allowed for in choosing those forms, the paths and the side wells. All structures are closed shells, so no path by way of radicals, or of the solid's own electrons and holes, was searched.", "structures_and_vibrations": "B3LYP-D4 in PySCF, in a C-PCM continuum of water with SMD's radii (but at least 2 Å for metals), then converged the lowest candidates, followed each saddle downhill to both its ends by relaxations in short steps, and gave the vibrations, by differences of its forces. Its basis is def2-SVP on H to F, and def2-TZVP on heavier atoms without the main groups' f functions, with diffuse functions on N, chalcogens and halogens. Every structure, vibration and energy here is from DFT or beyond. ", "energies": "Final energies are single points by PySCF, in the def2-TZVPD basis with density fitting, in SMD's continuum of water at 25 °C, with SMD18's radii for Br and I and at least 2 Å for each metal. Elements past Kr have def2's scalar-relativistic core potentials, and there is no other relativity, no spin–orbit coupling and no counterpoise correction. The second continuum is C-PCM, with 1.2 times the van der Waals radii (1.32 Å for H, and at least 2.4 Å for metals) and no surface tensions. The values in a vacuum are on the same structures. There most ions with two or more negative charges don't bind their last electrons, which only the basis holds in. CCSD(T) is a composite estimate of its basis limit in a vacuum, with ωB97M-V's solvation energy added: Hartree–Fock in quadruple zeta, MP2's correlation extrapolated from triple and quadruple zeta (both by PySCF), and Psi4's DLPNO-CCSD(T) less its local MP2 in triple zeta, with its normal cut-offs, but for a tight one on pairs and looser ones on triples. The bases are jun-cc-pV(n+d)Z for H, B to F and Al to Cl, cc-pwCVnZ for the d block, and aug-cc-pwCVnZ less its highest diffuse shell for the heavier p block, with core potentials from Cu on. The d block's outer cores and the heavier p block's d shells are correlated, and other cores are frozen. On 14 small reactions of ours, the local approximation was 0.014 eV (0.6% of their mean size) from canonical CCSD(T) on average, and at most 0.04 eV (3%), and bound every complex a little too weakly.", "charges_and_bond_orders": "Charges, Wiberg's bond orders (both in intrinsic atomic orbitals) and frontier levels are ωB97M-V's in SMD. Atoms are numbered by their lines in that point's own structure, and angles are in degrees.", "free_energies": "A free energy adds to each method's energy the zero-point and thermal terms of a rigid rotor and harmonic oscillator, with Grimme's free-rotor entropy for soft modes, at 1 mol/L. Each state is the lowest arrangement that was found for it, with no symmetry number or entropy of conformers, so values are for one bond. Changes of conformer and of hydrogen bonds, the moves of protons away from an intermediate's centre or within the reactants' and products' complexes, and a metal's uptake of water are all taken to be fast.", "barriers_and_rates": "The barrier is the largest rise in free energy along the path, from the separate reactants, their complex, or any intermediate that is reached before that rise's top. B3LYP-D4, with estimated thermal terms, judges which minima off the path are so reached. But where such a minimum seemed deep enough to raise the barrier, and its way in lay within about 30 kJ/mol of that top, ωB97M-V at 25 °C settles it for all methods. Every method's barrier is along the path that is lowest by ωB97M-V, which needn't be its own lowest. Rates are Eyring's, with no tunnelling or recrossing. The continuum is that of pure water at 25 °C at every temperature, which is a rough stand-in for a hot or concentrated bath, and its own entropy is counted in the energy. Bringing molecules together costs a gas's entropy here, so a barrier from the separate reactants probably grows too fast with temperature, by roughly 15 kJ/mol in 100 K, and these rates give no reliable activation energy."}, "known_errors": "These calculations missed their check against measurements, in every method. On 31 measured rates of molecules in water, ωB97M-V's barriers are 13 kJ/mol (17%) off on average, which is over a hundredfold in rate. It orders 49 of 53 clearly different pairs of molecules' rates rightly, but its differences are about as far off as the measured ones are large. Against 19 etch rates of Si, Ge and their compounds, each taken as one site's barrier, it's 27 kJ/mol (30%) off, and orders only 16 of 21 clear pairs rightly, so it doesn't predict selectivities. Its 22 activation energies are 30 kJ/mol (51%) too low on average. No molecule tested an oxidation, fluoride's attack on Si, or any bond of Si or Ge but Si–O, and nothing tested HfO₂, ZrO₂, a low-k film or any III–V compound but AlN. For metals, ωB97M-V's barriers are 15 kJ/mol (29%) too low on average for eight exchanges on dissolved Al and Ga. Against nine etch rates of metals' oxides they are 44 (54%) too low, and order only 8 of 14 clear pairs rightly. In our own tests, three new searches in place of the one, with an earlier and less thorough way of following them up, moved 102 barriers by 4 kJ/mol (6%) on average, 13 of them by over 10, and by at most 26. Converging and vibrating the structures again in a triple-zeta basis on every atom moved 21 smaller cases' barriers by 1.2 kJ/mol (1.4%) on average, and by at most 4. The forces leave out the grid's response. Adding it, on a finer grid, moved 34 structures' free energies by 0.3 kJ/mol on average (0.4% of a typical barrier), and by at most 3.", "separate_reactants": {"about": "The zero of every level is the cluster alone at 1 mol/L, and the etchant together with its waters at 1 mol/L, each in the continuum. Its metal has taken up no more water there, so the other levels include any that it then binds. The etchant's waters are arranged as in a further search, for forms with fewer hydrogen bonds, whose softer vibrations lower the free energy. ", "cluster": {"centre": "Ga2", "centre's_charge": 1.28, "centre's_neighbours": [{"atoms": "Ga2–N1", "group": "NH₂, which leaves", "length_ang": 1.895, "bond_order": 0.75, "charge": -1.07, "hydrogen_bonds_accepted": 0}, {"atoms": "Ga2–O3", "group": "OH", "length_ang": 1.881, "bond_order": 0.62, "charge": -0.98, "hydrogen_bonds_accepted": 0, "angle_from_the_leaving_atom": 112}, {"atoms": "Ga2–O4", "group": "OH", "length_ang": 1.887, "bond_order": 0.61, "charge": -0.98, "hydrogen_bonds_accepted": 0, "angle_from_the_leaving_atom": 119}, {"atoms": "Ga2–O5", "group": "OH", "length_ang": 1.885, "bond_order": 0.62, "charge": -0.98, "hydrogen_bonds_accepted": 0, "angle_from_the_leaving_atom": 106}], "highest_filled_eV": -9.081, "lowest_empty_eV": 0.634}, "etchant_with_its_waters": {"molecules": "HF₂⁻ + 3 H₂O", "highest_filled_eV": -11.33, "imaginary_modes_counted_as_real_per_cm": ["52i"]}}, "mechanism": "binding first: the metal takes a new group, beside its waters or in place of one, and the bond breaks afterwards", "lowest_path_found": [{"point": "the reactants' complex", "molecules": "GaH₆NO₃ + 2 F⁻ + 3 H₂O", "free_energy_at_25_C_kJ_per_mol": {"ωB97M-V": -23.8, "PBE0-D3(BJ)": -28.4, "r²SCAN-D4": -40.1, "LC-ωPBE-D3(BJ)": -23.1, "ωB97M-V in C-PCM": -17.8}, "energy_without_thermal_terms_by_ωB97M-V_kJ_per_mol": -123.3, "centre": "Ga2", "centre's_charge": 1.33, "centre's_neighbours": [{"atoms": "Ga2–N5", "group": "NH₃, which leaves", "length_ang": 2.016, "bond_order": 0.45, "charge": -0.8, "hydrogen_bonds_accepted": 0}, {"atoms": "Ga2–O1", "group": "OH", "length_ang": 1.852, "bond_order": 0.69, "charge": -0.95, "hydrogen_bonds_accepted": 0, "angle_from_the_leaving_atom": 108}, {"atoms": "Ga2–O3", "group": "OH", "length_ang": 1.841, "bond_order": 0.71, "charge": -0.99, "hydrogen_bonds_accepted": 0, "angle_from_the_leaving_atom": 107}, {"atoms": "Ga2–O4", "group": "OH", "length_ang": 1.855, "bond_order": 0.65, "charge": -0.94, "hydrogen_bonds_accepted": 1, "angle_from_the_leaving_atom": 106}]}, {"point": "saddle 1", "what": "Between the two ends of its descents, Ga2–F7 forms.", "unstable_mode_per_cm": "72i", "that_mode_mostly_changes": ["Ga2–F7"], "free_energy_at_25_C_kJ_per_mol": {"ωB97M-V": -8.7, "PBE0-D3(BJ)": -10.9, "r²SCAN-D4": -22.6, "LC-ωPBE-D3(BJ)": -6.9, "ωB97M-V in C-PCM": -7.5}, "energy_without_thermal_terms_by_ωB97M-V_kJ_per_mol": -106.5, "centre": "Ga2", "centre's_charge": 1.32, "centre's_neighbours": [{"atoms": "Ga2–N5", "group": "NH₃, which leaves", "length_ang": 1.993, "bond_order": 0.47, "charge": -0.8, "hydrogen_bonds_accepted": 0}, {"atoms": "Ga2–O1", "group": "OH", "length_ang": 1.856, "bond_order": 0.67, "charge": -0.97, "hydrogen_bonds_accepted": 0, "angle_from_the_leaving_atom": 111}, {"atoms": "Ga2–O3", "group": "OH", "length_ang": 1.874, "bond_order": 0.63, "charge": -0.91, "hydrogen_bonds_accepted": 1, "angle_from_the_leaving_atom": 101}, {"atoms": "Ga2–O4", "group": "OH", "length_ang": 1.865, "bond_order": 0.62, "charge": -0.92, "hydrogen_bonds_accepted": 1, "angle_from_the_leaving_atom": 112}, {"atoms": "Ga2–F7", "group": "F", "length_ang": 2.651, "bond_order": 0.12, "charge": -0.76, "hydrogen_bonds_accepted": 1, "angle_from_the_leaving_atom": 78}]}, {"point": "intermediate 1", "what": "an intermediate with the bond whole, and a new group other than water on the metal", "molecules": "GaH₆NO₃F⁻ + F⁻ + 3 H₂O", "free_energy_at_25_C_kJ_per_mol": {"ωB97M-V": -38.1, "PBE0-D3(BJ)": -34.8, "r²SCAN-D4": -51.9, "LC-ωPBE-D3(BJ)": -32.7, "ωB97M-V in C-PCM": -35.5}, "energy_without_thermal_terms_by_ωB97M-V_kJ_per_mol": -131.2, "centre": "Ga2", "centre's_charge": 1.3, "centre's_neighbours": [{"atoms": "Ga2–N5", "group": "NH₃, which leaves", "length_ang": 2.12, "bond_order": 0.36, "charge": -0.78, "hydrogen_bonds_accepted": 0}, {"atoms": "Ga2–O1", "group": "OH", "length_ang": 1.881, "bond_order": 0.64, "charge": -0.97, "hydrogen_bonds_accepted": 0, "angle_from_the_leaving_atom": 91}, {"atoms": "Ga2–O3", "group": "OH", "length_ang": 1.894, "bond_order": 0.59, "charge": -0.92, "hydrogen_bonds_accepted": 1, "angle_from_the_leaving_atom": 88}, {"atoms": "Ga2–O4", "group": "OH", "length_ang": 1.894, "bond_order": 0.59, "charge": -0.92, "hydrogen_bonds_accepted": 1, "angle_from_the_leaving_atom": 88}, {"atoms": "Ga2–F6", "group": "F", "length_ang": 1.974, "bond_order": 0.41, "charge": -0.67, "hydrogen_bonds_accepted": 1, "angle_from_the_leaving_atom": 175}]}, {"point": "saddle 2", "what": "Between the two ends of its descents, Ga2–N5 breaks.", "unstable_mode_per_cm": "130i", "that_mode_mostly_changes": ["Ga2–N5"], "free_energy_at_25_C_kJ_per_mol": {"ωB97M-V": -22.2, "PBE0-D3(BJ)": -19.2, "r²SCAN-D4": -31.8, "LC-ωPBE-D3(BJ)": -15.3, "ωB97M-V in C-PCM": -24.4}, "energy_without_thermal_terms_by_ωB97M-V_kJ_per_mol": -101.9, "centre": "Ga2", "centre's_charge": 1.34, "centre's_neighbours": [{"atoms": "Ga2–N5", "group": "NH₃, which leaves", "length_ang": 2.929, "bond_order": 0.11, "charge": -0.84, "hydrogen_bonds_accepted": 1}, {"atoms": "Ga2–O1", "group": "OH", "length_ang": 1.859, "bond_order": 0.63, "charge": -0.91, "hydrogen_bonds_accepted": 1, "angle_from_the_leaving_atom": 76}, {"atoms": "Ga2–O3", "group": "OH", "length_ang": 1.853, "bond_order": 0.67, "charge": -0.95, "hydrogen_bonds_accepted": 0, "angle_from_the_leaving_atom": 85}, {"atoms": "Ga2–O4", "group": "OH", "length_ang": 1.855, "bond_order": 0.64, "charge": -0.91, "hydrogen_bonds_accepted": 1, "angle_from_the_leaving_atom": 73}, {"atoms": "Ga2–F6", "group": "F", "length_ang": 1.88, "bond_order": 0.48, "charge": -0.64, "hydrogen_bonds_accepted": 1, "angle_from_the_leaving_atom": 170}]}, {"point": "the products' complex", "molecules": "GaH₃O₃F⁻ + NH₃ + F⁻ + 3 H₂O", "free_energy_at_25_C_kJ_per_mol": {"ωB97M-V": -27.1, "PBE0-D3(BJ)": -30.7, "r²SCAN-D4": -39.3, "LC-ωPBE-D3(BJ)": -24.4, "ωB97M-V in C-PCM": -33.0}, "energy_without_thermal_terms_by_ωB97M-V_kJ_per_mol": -109.8, "centre": "Ga2", "centre's_charge": 1.37, "centre's_neighbours": [{"atoms": "Ga2–N5", "group": "NH₃, which leaves", "length_ang": 3.818, "bond_order": 0, "charge": -0.84, "hydrogen_bonds_accepted": 1}, {"atoms": "Ga2–O1", "group": "OH", "length_ang": 1.859, "bond_order": 0.64, "charge": -0.91, "hydrogen_bonds_accepted": 1}, {"atoms": "Ga2–O3", "group": "OH", "length_ang": 1.858, "bond_order": 0.63, "charge": -0.91, "hydrogen_bonds_accepted": 1}, {"atoms": "Ga2–O4", "group": "OH", "length_ang": 1.839, "bond_order": 0.68, "charge": -0.94, "hydrogen_bonds_accepted": 1}, {"atoms": "Ga2–F6", "group": "F", "length_ang": 1.853, "bond_order": 0.53, "charge": -0.66, "hydrogen_bonds_accepted": 0}], "imaginary_modes_counted_as_real_per_cm": ["48i"]}], "barrier": {"at_25_C_kJ_per_mol": {"ωB97M-V": 15.9, "PBE0-D3(BJ)": 17.5, "r²SCAN-D4": 20.1, "LC-ωPBE-D3(BJ)": 17.4, "ωB97M-V in C-PCM": 11.1}, "range_over_the_methods_kJ_per_mol": 9.0, "that_range_as_percent_of_ωB97M-V's_barrier": 57, "by_ωB97M-V_it_runs": "from intermediate 1 to saddle 2", "its_parts_by_ωB97M-V_kJ_per_mol": {"energy_in_a_vacuum": 19.4, "the_continuum": 9.9, "zero_point_energy": -8.0, "thermal_enthalpy": 2.5, "minus_T_times_entropy": -7.9}, "the_same_rise_by_the_structures'_B3LYP-D4_kJ_per_mol": 16.7}, "rates": [{"celsius": 25, "barrier_by_ωB97M-V_kJ_per_mol": 15.9, "log10_of_the_rate_per_second_with_1_mol_per_L_of_etchant": {"ωB97M-V": 10.0, "PBE0-D3(BJ)": 9.7, "r²SCAN-D4": 9.3, "LC-ωPBE-D3(BJ)": 9.7, "ωB97M-V in C-PCM": 10.9}}, {"celsius": 80, "barrier_by_ωB97M-V_kJ_per_mol": 15.6, "log10_of_the_rate_per_second_with_1_mol_per_L_of_etchant": {"ωB97M-V": 10.6, "PBE0-D3(BJ)": 10.2, "r²SCAN-D4": 10.0, "LC-ωPBE-D3(BJ)": 10.4, "ωB97M-V in C-PCM": 11.3}}], "net_reaction": {"about": "That bond's reaction with the neutral reagent, between separate molecules in the continuum with no explicit water, each at 1 mol/L but for water, which is pure. Against eight measured equilibria, ωB97M-V's net reactions are 28 kJ/mol (109%) too favourable for the four in which HF replaces a borate's OH, and 6 (47%) off on average for the rest. Against the NBS tables (Wagman et al., J. Phys. Chem. Ref. Data 11, Suppl. 2, 1982), ωB97M-V in SMD hydrates a lone HF 14 kJ/mol (43%) too weakly, and a water 4 kJ/mol (16%) too strongly, which by itself makes the side with HF too high.", "smiles": "F + [NH2][Ga-]([OH])([OH])[OH] >> N + [OH][Ga-]([OH])([OH])[F]", "free_energy_at_25_C_kJ_per_mol": {"ωB97M-V": -102.2, "PBE0-D3(BJ)": -100.5, "r²SCAN-D4": -105.8, "LC-ωPBE-D3(BJ)": -103.4, "CCSD(T)": -97.7, "ωB97M-V in C-PCM": -107.1}, "energy_without_thermal_terms_by_ωB97M-V_kJ_per_mol": -101.3}, "starts_in_the_search": 10160, "doubts": ["With a charge of -2, the continuum's errors are likely to be much larger than usual."], "series": ["[M(OH)₃–NH₂]⁻, in which what changes is the element M", "[Ga(OH)₃–NH₂]⁻ with each etchant"], "structures_ang": {"the separate cluster": ["N -1.449 0.869 -0.218", "Ga 0.121 -0.171 -0.019", "O 0.009 -1.823 -0.913", "O 1.743 0.442 -0.763", "O 0.337 -0.415 1.838", "H -1.610 1.182 -1.177", "H -1.454 1.707 0.367", "H -0.821 -2.273 -0.698", "H 1.946 1.335 -0.451", "H 1.178 -0.852 2.033"], "the reactants' complex": ["O -1.934 -2.901 0.447", "Ga -0.754 -1.577 -0.086", "O -0.411 -1.624 -1.894", "O 0.714 -1.707 1.042", "N -1.609 0.207 0.303", "F 1.410 0.212 -2.506", "F 0.433 1.992 0.886", "O 0.171 2.422 -1.768", "O 2.334 0.343 -0.056", "O 0.413 0.314 2.977", "H -2.681 -2.978 -0.164", "H 0.266 -0.943 -2.144", "H 1.410 -1.112 0.685", "H -2.171 0.536 -0.486", "H -2.227 0.157 1.118", "H -0.881 0.927 0.504", "H 0.620 1.601 -2.102", "H 0.253 2.345 -0.789", "H 1.690 0.988 0.326", "H 2.048 0.268 -1.007", "H 0.432 1.028 2.295", "H 0.474 -0.499 2.423"], "saddle 1": ["O 1.208 -0.989 2.732", "Ga 0.831 -0.716 0.935", "O 1.218 -2.303 0.016", "O 1.753 0.660 0.080", "N -1.135 -0.588 0.639", "F -1.693 -0.269 -2.015", "F 0.208 1.515 2.224", "O -0.101 -2.326 -2.406", "O -1.059 2.919 0.460", "O 0.054 1.657 -1.864", "H 0.962 -0.126 3.114", "H 2.172 -2.442 -0.075", "H 1.599 1.412 0.680", "H -1.394 -0.463 -0.369", "H -1.475 0.224 1.163", "H -0.623 0.934 -1.975", "H -0.716 -1.553 -2.301", "H 0.405 -2.342 -1.559", "H -0.573 2.392 1.159", "H -0.729 2.549 -0.387", "H -1.628 -1.414 0.991", "H 0.718 1.271 -1.242"], "intermediate 1": ["O -1.152 -3.110 -0.311", "Ga -0.466 -1.370 -0.112", "O -1.123 -0.340 1.335", "O 0.727 -0.750 -1.446", "N -2.048 -0.581 -1.283", "F 1.066 -1.943 0.994", "F 1.625 2.514 0.718", "O 1.032 1.936 -1.777", "O -0.954 2.375 1.209", "O 2.557 0.236 1.665", "H -0.585 -3.734 0.163", "H -0.573 -0.518 2.111", "H 1.627 -1.001 -1.190", "H -2.063 -0.973 -2.228", "H -2.965 -0.763 -0.867", "H 0.019 2.482 1.039", "H 0.885 0.959 -1.696", "H 1.279 2.203 -0.853", "H -1.962 0.434 -1.382", "H -1.067 1.391 1.241", "H 2.162 1.063 1.282", "H 1.980 -0.510 1.388"], "saddle 2": ["O 0.812 -0.955 -1.161", "Ga -0.047 -1.382 0.431", "O -0.486 -3.182 0.459", "O -1.282 -0.201 1.152", "N -2.228 -1.153 -1.510", "F 1.334 -1.190 1.692", "F 1.544 2.836 0.271", "O 0.356 1.703 -1.782", "O -0.404 2.276 1.946", "O 3.069 0.845 1.030", "H 1.772 -0.951 -1.028", "H -1.075 -3.383 1.201", "H -1.986 -0.169 0.483", "H -3.177 -1.513 -1.390", "H -2.308 -0.290 -2.053", "H 0.332 2.506 1.320", "H 0.489 0.745 -1.589", "H 0.804 2.161 -1.022", "H -1.738 -1.823 -2.107", "H -0.720 1.391 1.644", "H 2.447 0.129 1.273", "H 2.490 1.600 0.739"], "the products' complex": ["O 1.899 -1.403 1.330", "Ga 0.270 -1.709 0.490", "O -1.100 -0.873 1.425", "O 0.273 -1.225 -1.285", "N -2.286 -0.417 -2.037", "F -0.039 -3.534 0.593", "F 1.006 2.630 0.348", "O 1.747 1.069 -1.635", "O -1.449 1.764 0.674", "O 2.057 1.192 2.278", "H 2.646 -1.597 0.744", "H -0.980 -0.950 2.383", "H -0.644 -0.962 -1.581", "H -2.998 -0.876 -1.464", "H -2.360 0.584 -1.842", "H -0.525 2.108 0.543", "H 1.221 0.242 -1.504", "H 1.469 1.666 -0.892", "H -2.562 -0.551 -3.012", "H -1.326 0.827 0.954", "H 2.014 0.269 1.933", "H 1.667 1.748 1.553"]}, "run_times": ["search by a learned potential (OrbMol-v2) plus a model of solvation, 5 runs (12 to 22 atoms): 138 to 1,884 s each on 16 vCPUs (AMD EPYC, Intel Xeon).", "convergence of saddles, with the descents to their ends, by B3LYP-D4 in C-PCM water, in PySCF, 2 runs (22 atoms): 392 to 535 s each on 8 vCPUs (AMD EPYC).", "relaxation of the lowest candidates by B3LYP-D4 in C-PCM water, in PySCF, 3 runs (22 atoms): 265 to 337 s each on 8 vCPUs (AMD EPYC, Intel Xeon).", "vibrations by B3LYP-D4 in C-PCM water, in PySCF, 5 runs (22 atoms): 386 to 573 s each on 16 vCPUs (AMD EPYC).", "def2-TZVPD single points in PySCF, in four functionals in SMD water, and in ωB97M-V also in C-PCM and a vacuum, 11 runs (2 to 22 atoms): 11 to 799 s each on 4 vCPUs (AMD EPYC, Intel Xeon).", "search by a learned potential (OrbMol-v2) plus a model of solvation, 4 runs (2 to 10 atoms): 11 to 221 s each on 4 vCPUs (AMD EPYC).", "relaxation of the lowest candidates by B3LYP-D4 in C-PCM water, in PySCF, 8 runs (2 to 12 atoms): 12 to 130 s each on 4 vCPUs (AMD EPYC, Intel Xeon).", "vibrations by B3LYP-D4 in C-PCM water, in PySCF, 7 runs (2 to 12 atoms): 7 to 189 s each on 4 vCPUs (AMD EPYC, Intel Xeon)."]}